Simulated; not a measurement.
{"formula": "Mn2PdI6", "space_group": "P-31m", "property": "refractive index and optical absorption", "method": {"name": "r²SCAN+U+rVV10 by independent particles, moved to HSE06's gap, without excitons, local fields, phonons or spin–orbit coupling", "program": "dft", "known_error": "We have no test on magnets, and in our tests on 54 other crystals with direct gaps over 1.2 eV, it missed the refractive index measured below the gap by 3% on average."}, "notes": ["In a magnet one shift for all transitions is crude, and those within an ion's own shell, which colour many such crystals, are missing. Local fields would lower the index and the absorption most for light polarised perpendicular to its layers. In our tests on four layered semiconductors, that index less the one within the layers was 0.2 to 0.6 too high, so a large birefringence may be half the real one, and a small one many times too small or of the wrong sign. If p, d or f levels of I form a band edge, spin–orbit coupling mixes them, which can brighten a weak or forbidden transition, though not one that parity forbids.", "Spin–orbit coupling, which is left out, may change the gap and this spectrum.", "The onsets share the error of HSE06's gap. In our tests on 44 magnetic insulators of 3d metals, HSE06 missed the measured gap, mostly an edge of absorption, by 0.7 eV on average, and was usually too wide.", "The remaining notes are on the crystal's structure and ground state.", "r²SCAN+U+rVV10 can choose the wrong magnetic order, or give one to a crystal that really has none."], "caution": "Some of these results are doubtful; see the notes after them.", "values": {"refractive_index_at_long_wavelengths": 2.5, "electronic_permittivity": 6.26, "refractive_index_at_589_nm": 2.74, "refractive_index_at_589_nm_by_polarisation": {"across c": 3.03, "along c": 2.04}, "birefringence_at_long_wavelengths": 0.065, "birefringence_at_589_nm": 0.987, "abbe_number": null, "onset_of_direct_absorption_at_1_per_μm_eV": 1.64, "onset_above_band_gap_eV": 0.06, "onset_of_direct_absorption_at_10_per_μm_eV": 1.72, "direct_absorption_at_589_nm_per_μm": 1.1, "efficiency_of_an_ideal_solar_cell_0.5_μm_thick_by_direct_absorption_percent": 25.0}, "structure": {"cell": {"a": 7.118, "c": 6.748}, "sites": [["Mn", "2c", "1/3", "2/3", 0], ["Pd", "1a", 0, 0, 0], ["I", "6k", 0.3271, 0, 0.2428]], "relaxed_in": "r²SCAN+U+rVV10 (U = 1.7 eV on Mn)", "starting_structure": "a calculated one from the Alexandria database"}, "ground_state": {"method": "r²SCAN+U+rVV10", "program": "dft", "energy_above_hull_meV_per_atom": 39, "magnetic_order": "antiferromagnetic"}, "notes_on_the_results": {"notes": ["Every transition is moved up by 0.75 eV, which makes the least direct gap 1.60 eV, as in HSE06. The band gap in HSE06 is 1.58 eV, and without phonons nothing is absorbed between the two.", "The transition across r²SCAN+U+rVV10's least direct gap is weak: its Kane energy 2|p|²/m is 0.02 eV, as a mean over polarisations (0.04 across c and 0.00 along c). The first transition at that point whose mean Kane energy is 1 eV or more lies 2.37 eV higher.", "The polarisations' onsets lie close together: their spread, from where one reaches 1 per μm to where all do, is 0.02 eV.", "Up to 9 eV, the mean ε₂, smoothed by 0.1 eV, has peaks of 5.9 at 1.8 eV, 4.2 at 2.6 eV, 2.7 at 3.7 eV and 7.5 at 7.6 eV.", "Light of 589 nm lies above the direct gap, so the index there is the real part of a complex one, which we haven't tested and which can change fast with the wavelength. The mean index rises by 1.5446 from 656 to 486 nm, for an Abbe number of 1.1, which doesn't count, since the crystal absorbs at or near those wavelengths.", "Sunlight (AM1.5G) offers 26.2 mA/cm² above the band gap of 1.58 eV, of which a film 500 nm thick on a mirror, with no reflection at its front, absorbs 21.3. With only the radiative loss of a perfect absorber with that gap, a film's efficiency would be 25.0%.", "The remaining notes are on the crystal's structure and ground state.", "The crystal has moments on Pd, which has no U, and in our tests on such compounds the gap in r²SCAN+U+rVV10 was typically a third of HSE06's."]}, "run_times": {"this_property": ["HSE06 single point with band energies (18 atoms, 18 k-points, bands at 5 k-points, spin-polarised): 2.1 min on 32 vCPUs (Intel Xeon).", "r²SCAN+U+rVV10 single point with independent-particle optics (18 atoms, 75 k-points, 282 bands, k·p interpolation between the k-points, spin-polarised): 2.8 min on 16 vCPUs (Intel Xeon).", "r²SCAN+U+rVV10 single point with independent-particle optics (18 atoms, 75 k-points, 1 k-point for the optics, 60 empty bands, spin-polarised): 83 s on 16 vCPUs (Intel Xeon).", "Together these used 2.2 vCPU-hours."]}}